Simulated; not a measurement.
{"formula": "PtSnO4", "space_group": "C2/m", "property": "relaxed structure and formation energy", "method": {"name": "r²SCAN+rVV10", "program": "dft", "known_error": "On layered crystals in our tests, it missed measured formation enthalpies by 0.08 eV per atom and volumes by 1.9% on average. Its competing phases and elements may have used any of our builds. Put on one zero, their energies agreed within 0.13 meV per atom in nine of ten, but about one magnetic run in fifty ended in another state."}, "notes": ["A learned potential took the relaxation's first steps, and DFT finished it. No distortion of lower symmetry was looked for, except any that an order of spins or orbitals brings, so the crystal may be unstable against one.", "The values with spin–orbit coupling rest on a further run, with no atom moved. All the others leave it out.", "The hull is built from a list of measured and predicted phases of these elements, in the same method. Most of those were relaxed by a learned potential and then loosely by DFT, which in a few left the potential's cell as it was.", "In our tests the cohesive energies of 22 transition metals missed by 0.4 eV per atom on average, and a compound carries its elements' errors in proportion.", "A label such as O1 counts that element's sites, in the structure's order.", "The formation energy is relative to fcc Pt, grey Sn and O₂ molecules.", "In our tests on compounds of Rh, Ir, Pd, Pt or Au with oxygen or a halogen, the gap in r²SCAN+rVV10 was typically 30 to 50% narrower than HSE06's, which may itself be too wide."], "values": {"formation_energy_eV_per_atom": -1.18, "energy_above_hull_meV_per_atom": 132, "cohesive_energy_eV_per_atom": 4.68, "band_gap_eV": 2.38, "gap_is_direct": false, "least_direct_gap_eV": 2.49, "density_g_per_cm3": 8.7, "volume_Å3_per_atom": 12.01, "magnetic_order": "none", "formation_energy_with_spin_orbit_eV_per_atom": -1.19, "band_gap_with_spin_orbit_eV": 2.31, "least_direct_gap_with_spin_orbit_eV": 2.4, "dimensions_of_bonding": 2, "is_polar": false, "nearest_neighbours_Å": {"Pt–O": 2.02, "Sn–O": 2.1}, "neighbours": {"Pt": "6 O (2 at 2.02 and 4 at 2.03 Å) [PtO₆ octahedron, angles 77 to 103°]", "Sn": "6 O at 2.10 Å [SnO₆ octahedron, angles 78 to 102°]", "O1": "1 Pt at 2.02 Å and 2 Sn at 2.10 Å", "O2": "2 Pt at 2.03 Å and 1 Sn at 2.10 Å"}, "shortest_distances_of_other_pairs_Å": {"Pt–Sn": 3.16, "Pt–Pt": 3.17, "Sn–Sn": 3.17}, "lowest_mixture_of_other_formulas": [{"formula": "PtO2", "space_group": "Pnnm", "share_of_atoms": 0.5, "formation_energy_eV_per_atom": -0.671, "structure_is_from": "the Materials Project"}, {"formula": "SnO2", "space_group": "P4_2/mnm", "share_of_atoms": 0.5, "formation_energy_eV_per_atom": -1.953, "structure_is_from": "the Materials Project"}], "energy_above_that_mixture_meV_per_atom": 132}, "structure": {"cell": {"a": 8.518, "b": 3.174, "c": 5.467, "beta": 102.75}, "sites": [["Pt", "2a", 0, 0, 0], ["Sn", "2d", 0, 0.5, 0.5], ["O", "4i", 0.1171, 0, 0.3643], ["O", "4i", 0.3873, 0, 0.1172]], "relaxed_in": "r²SCAN+rVV10", "before_relaxation": {"source": "a calculated one from the Alexandria database", "space_group": "C2/m", "cell": {"a": 9.495, "b": 3.211, "c": 5.532, "beta": 102.01}, "sites": [["Pt", "2a", 0, 0, 0], ["Sn", "2d", 0, 0.5, 0.5], ["O", "4i", 0.1073, 0, 0.3615], ["O", "4i", 0.3959, 0, 0.1174]]}}, "notes_on_the_results": {"notes": ["Through its 6 O, Pt shares edges with 2 Pt and 4 Sn. Through its 6 O, Sn shares edges with 4 Pt and 2 Sn.", "The strongest bonds, judged by their lengths, form layers, and the shortest contact between those is O–O at 2.88 Å.", "Another structure of this formula, one from OQMD in space group Cmmm, lies 102 meV per atom below the crystal. That structure has a formation energy of −1.282 eV per atom and 11.4 Å³ per atom, and is listed with 6 atoms in its primitive cell. On its own mesh of k-points, that structure's gap is 0.2 eV in r²SCAN+rVV10 (a full calculation, which looks between those k-points, may find it up to 1 eV narrower, or closed).", "No moments survive from a start with parallel spins.", "The band gap is indirect, from a point near k = (0, 0.1, 0.5) to a point near k = (0.86, 0.38, −0.19). The least direct gap lies at the zone-boundary point k = (0, 0, 0.5). Here k is in the reciprocal axes of the conventional cell."]}, "run_times": {"relaxation_and_ground_state": ["The learned potential PET-MAD, first guess at the structure, which DFT may not use (6 atoms): 13 s on 4 vCPUs (AMD EPYC).", "r²SCAN+rVV10 single point, 2 runs (6 atoms): 4 s (72 k-points) and 10 s (120 k-points, spin-polarised) on 4 vCPUs (AMD EPYC).", "r²SCAN+rVV10 relaxation (6 atoms, 120 k-points, 8 steps): 14 s on 4 vCPUs (AMD EPYC).", "r²SCAN+rVV10 relaxation (6 atoms, 576 k-points, 2 steps): 10 s on 16 vCPUs (AMD EPYC).", "r²SCAN+rVV10 single point with band energies, 3 runs (6 atoms, 120 k-points): from 5 s (bands at 15 k-points) to 9 s (bands at 235 k-points) on 4 vCPUs (AMD EPYC), summing to 20 s.", "r²SCAN+rVV10+SOC single point with band energies (6 atoms, 72 k-points, bands at 13 k-points): 7 s on 4 vCPUs (AMD EPYC).", "Together these used 7.2 vCPU-minutes."]}}